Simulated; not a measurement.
{"formula": "Ba4PbO5", "space_group": "I4", "property": "effective masses", "method": {"name": "r²SCAN without spin–orbit coupling or phonons, as the bare bands' conductivity masses, averaged over each edge's carriers at 300 K", "program": "The DFT code and BoltzTraP2 26.3.1", "known_error": "In our tests against HSE06 with spin–orbit coupling, r²SCAN's mean masses were 8% off for the electrons of 12 semiconductors and 13% off for the holes of nine, which were mostly too light."}, "notes": ["A carrier's mass is the harmonic mean over directions.", "The distance to the next band is the least at one k-point, among the states within 0.1 eV of the edge.", "Coordinates of k are in the reciprocal axes of the conventional cell.", "The remaining notes are on the crystal's structure and ground state.", "The gap in r²SCAN is typically 20 to 30% too narrow, by our tests."], "caution": "Some of these results are doubtful; see the notes after them.", "structure": {"cell": {"a": 8.592, "c": 5.591}, "sites": [["Ba", "8c", 0.1034, 0.2981, 0], ["Pb", "2a", 0, 0, 0.4957], ["O", "2a", 0, 0, 0.1111], ["O", "8c", 0.0974, 0.3023, 0.4978]], "relaxed_in": "r²SCAN", "starting_structure": "a calculated one from the Alexandria database"}, "values": {"electron_mass_mₑ": 0.72, "electron_masses_by_direction_mₑ": {"in the ab plane": 0.89, "along c": 0.52}, "electron_density_of_states_mass_mₑ": 1.3, "effective_density_of_conduction_states_at_300_K_per_cm3": 3.7e+19, "conduction_bottom_at": "zone-boundary point k = (0.5, 0.5, 0)", "distance_to_the_next_conduction_band_eV": 0.37, "hole_mass_mₑ": 2.1, "hole_masses_by_direction_mₑ": {"in the ab plane": 17, "along c": 0.75}, "hole_density_of_states_mass_mₑ": 8.3, "effective_density_of_valence_states_at_300_K_per_cm3": 6e+20, "valence_top_at": "zone-boundary point k = (0.5, 0, 0.5)", "distance_to_the_next_valence_band_eV": 0.62}, "ground_state": {"method": "r²SCAN", "program": "dft", "energy_above_hull_meV_per_atom": 33, "magnetic_order": "none"}, "notes_on_the_results": {"notes": ["HSE06 puts the valence top at zone-boundary point k = (0.5, 0.5, 0.5), so the holes' masses may differ from these."]}, "run_times": {"this_property": ["r²SCAN single point with band energies (10 atoms, 45 k-points, bands at 42 k-points): 20 s on 4 vCPUs (Intel Xeon).", "r²SCAN single point with band energies, 4 runs (10 atoms, 45 k-points): from 9 s (bands at 257 k-points) to 24 s (bands at 258 k-points) on 16 vCPUs, summing to 56 s.", "BoltzTraP2, band interpolation and Boltzmann transport (10 atoms, 4 bands, 517 irreducible k-points): 4 s on 4 vCPUs (Intel Xeon).", "Together these used 17 vCPU-minutes."]}}